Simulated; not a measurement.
{"formula": "ScHf2Sn2", "space_group": "P4/mbm", "property": "magnetic ground state among collinear orders", "method": {"name": "r²SCAN", "program": "dft", "known_error": "On metals with no moment on V to Ni or in an f shell in our tests, it told rightly whether a magnet has a net moment or is an antiferromagnet in 4 of 7, gave moments to 7 of 18 that have no magnetic order, and made weak magnets' moments several times too large. Its competing phases and elements may have used any of our builds. Put on one zero, their energies agreed within 0.13 meV per atom in nine of ten, but about one magnetic run in fifty ended in another state."}, "notes": ["The moments are spins alone, and a site's is that within a sphere whose radius is about 0.4 of its atom's shortest bond.", "The values with spin–orbit coupling rest on a further run, with no atom moved and the spins started along c. All the others leave it out."], "caution": "Some of these results are doubtful; see the notes after them.", "values": {"magnetic_order": "ferromagnetic", "kind_of_order_is_decided_in_this_method": false, "net_moment_μB_per_formula_unit": 0.63, "magnetisation_T": 0.065, "site_moments_μB": {"Sc": 0.14, "Hf": 0.11}, "spin_polarisation_at_fermi_level_percent": -6, "with_spin_orbit": {"net_spin_moment_μB_per_formula_unit": 0.42}, "without_it_on_the_same_k_points": {"net_spin_moment_μB_per_formula_unit": 0.59}, "list_of_orders": [{"order": "parallel spins", "energy_meV_per_magnetic_atom": 0}, {"order": "no moments", "energy_meV_per_magnetic_atom": 2.2}]}, "structure": {"cell": {"a": 7.599, "c": 3.904}, "sites": [["Sc", "2a", 0, 0, 0], ["Hf", "4h", 0.1612, 0.6612, 0.5], ["Sn", "4g", 0.3606, 0.8606, 0]], "relaxed_in": "r²SCAN", "starting_structure": "a calculated one from the Alexandria database"}, "ground_state": {"method": "r²SCAN", "program": "dft", "energy_above_hull_meV_per_atom": 135}, "notes_on_the_results": {"notes": ["By their coarse meshes of k-points, the list's energies can be several meV off.", "The polarisation is averaged over about 0.1 eV, and is negative since it favours the minority spin.", "The magnetic order is undecided, since the lowest states are too close to rank with confidence. One of them has no moments, and the values are for another. DFT often gives a metal weak moments that the real one lacks, so this one's may not be real.", "No state is clearly lower than this one, of those found from six collinear starts. The list's distances and energies, per Sc or Hf atom, are from rougher runs with fewer k-points, on the structure relaxed from parallel spins. With the full k-points, and relaxed only where that promised a gain, the best other state lies 1.7 meV per Sc or Hf atom higher. One rougher run, whose opposed spins are slight within the atomic spheres, ended 0.7 meV per Sc or Hf atom below parallel spins, and isn't counted among the other states."]}}